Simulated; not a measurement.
{"formula": "Ni7Ir", "space_group": "Fm-3m", "property": "vacancy", "of": {"defect": "Ir vacancy", "charge": 0}, "method": {"name": "r²SCAN supercell, relaxed in a fixed cell", "program": "dft", "known_error": "In 25 pure metals the vacancy's energy was 0.3 eV from the measured one on average and up to 1.1 eV off; no alloy or metallic compound was checked, and of magnetic compounds only two oxides, whose O vacancies were 0.3 and 0.9 eV too high."}, "notes": ["It is in a ferromagnetic supercell of 64 atoms that repeats every 10.0 Å.", "In the compound the chemical potential of Ir is at most its element's, and wherever it is lower, the vacancy costs less by as much.", "The values leave out spin–orbit coupling.", "The remaining notes are on the crystal's structure and ground state.", "r²SCAN can give a metal moments that are too large, or that the real one lacks, and can choose the wrong order."], "caution": "Some of these results are doubtful; see the notes after them.", "structure": {"cell": {"a": 7.093}, "sites": [["Ni", "4a", 0, 0, 0], ["Ni", "24d", 0, 0.25, 0.25], ["Ir", "4b", 0.5, 0.5, 0.5]], "relaxed_in": "r²SCAN", "starting_structure": "a calculated one from the Alexandria database"}, "values": {"formation_energy_with_its_atom_put_in_its_element_eV": 1.5, "the_same_with_no_atom_moved_eV": 1.68, "element_as": "fcc Ir (space group Fm-3m)", "change_of_net_moment_muB": -0.3}, "ground_state": {"method": "r²SCAN", "program": "dft", "energy_above_hull_meV_per_atom": 16, "magnetic_order": "ferromagnetic"}, "notes_on_the_results": {"notes": ["The energy with no atom moved is rough, since it adds the gain by relaxing as found on the relaxation's coarser k-points.", "Relaxing moves the nearest atoms: 12 Ni by 0.05 Å inwards.", "The final run's finer k-points raised the vacancy's energy by 0.16 eV, which is included. A learned potential (PET-OMat) gave DFT its first guess, and found no other low minimum by pushing the atoms around this vacancy."]}, "run_times": {"this_property": ["The learned potential PET-OMat, relaxations of a supercell with a vacancy (63 atoms, 1 defect position): 26 s on 16 vCPUs (AMD EPYC).", "r²SCAN relaxation in a fixed cell, 2 runs (3×3×3 k-mesh, spin-polarised, 4 steps): 37 s (63 atoms) and 39 s (64 atoms) on 16 vCPUs (AMD EPYC).", "r²SCAN single point, 2 runs (8 atoms, spin-polarised): 8 s (6×6×6 k-mesh) and 17 s (12×12×12 k-mesh) on 4 vCPUs (AMD EPYC).", "r²SCAN single point, 2 runs (63 atoms, spin-polarised): 38 s (3×3×3 k-mesh) and 2.2 min (6×6×6 k-mesh) on 16 vCPUs (AMD EPYC).", "Together these used 75 vCPU-minutes.", "Its runs, timed or not, include those on the perfect crystal, but not any shared ones behind its element's energy."]}}